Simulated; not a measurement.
{"formula": "In2SnGeBr6", "space_group": "P4mm", "property": "relaxed structure and formation energy", "method": {"name": "r²SCAN+rVV10", "program": "dft"}, "notes": ["A learned potential took the relaxation's first steps, and DFT finished it. No distortion of lower symmetry was looked for, except any that an order of spins or orbitals brings, so the crystal may be unstable against one.", "The values with spin–orbit coupling rest on a further run, with no atom moved. All the others leave it out.", "The hull is built from a list of measured and predicted phases of these elements, in the same method. Most of those were relaxed by a learned potential and then loosely by DFT, which in a few left the potential's cell as it was.", "A label such as Br1 counts that element's sites, in the structure's order.", "Our list of phases has no other structure of this formula, so none was compared.", "With spin–orbit coupling a gap in r²SCAN+rVV10 is usually too narrow, so it needn't be nearer the real one than the gap without."], "caution": "Some of these results are doubtful; see the notes after them.", "structure": {"cell": {"a": 7.932, "c": 5.719}, "sites": [["In", "2c", 0.5, 0, 0], ["Sn", "1a", 0, 0, 0.3606], ["Ge", "1b", 0.5, 0.5, 0.3712], ["Br", "1a", 0, 0, 0.8481], ["Br", "1b", 0.5, 0.5, 0.8037], ["Br", "4d", 0.2563, 0.2563, 0.3129]], "relaxed_in": "r²SCAN+rVV10", "before_relaxation": {"source": "a calculated one from the Alexandria database", "space_group": "P4mm", "cell": {"a": 8.107, "c": 5.943}, "sites": [["In", "2c", 0.5, 0, 0], ["Sn", "1a", 0, 0, 0.3452], ["Ge", "1b", 0.5, 0.5, 0.3512], ["Br", "1a", 0, 0, 0.809], ["Br", "1b", 0.5, 0.5, 0.7677], ["Br", "4d", 0.2563, 0.2563, 0.2846]]}}, "values": {"formation_energy_eV_per_atom": -0.647, "energy_above_hull_meV_per_atom": 159, "cohesive_energy_eV_per_atom": 2.82, "band_gap_eV": 0.71, "gap_is_direct": true, "least_direct_gap_eV": 0.71, "density_g_per_cm3": 4.16, "volume_Å3_per_atom": 35.98, "magnetic_order": "none", "formation_energy_with_spin_orbit_eV_per_atom": -0.638, "band_gap_with_spin_orbit_eV": 0.53, "least_direct_gap_with_spin_orbit_eV": 0.53, "dimensions_of_bonding": 3, "is_polar": true, "nearest_neighbours_Å": {"Ge–Br": 2.47, "Sn–Br": 2.79, "In–Br": 3.33}, "neighbours": {"In": "4 Br at 3.33 Å [InBr₄, all to one side, with angles of 71, 75 and 115°]", "Sn": "6 Br (1 at 2.79, 4 at 2.89 and 1 at 2.93 Å) [SnBr₆ octahedron, angles 85 to 95°]", "Ge": "6 Br (1 at 2.47, 4 at 2.75 and 1 at 3.25 Å)", "Br1": "2 Sn at 2.79 and 2.93 Å (180° apart)", "Br2": "2 Ge at 2.47 and 3.25 Å (180° apart)", "Br3": "1 Ge at 2.75 Å, 1 Sn at 2.89 Å (Ge–Br–Sn 168°) and 2 In at 3.33 Å"}, "lowest_mixture_of_other_formulas": [{"formula": "InBr3", "space_group": "C2/m", "share_of_atoms": 0.8, "formation_energy_eV_per_atom": -1.007, "structure_is_from": "the Materials Project"}, {"formula": "Ge", "share_of_atoms": 0.1}, {"formula": "Sn", "share_of_atoms": 0.1}], "energy_above_that_mixture_meV_per_atom": 159}, "notes_on_the_results": {"notes": ["Through its 4 Br, In shares edges with 2 Sn and 2 Ge, and corners with 4 In (In–Br–In 115°). Through its 6 Br, Sn shares edges with 4 In, and corners with 2 Sn (Sn–Br–Sn 180°) and 4 Ge. Through its 6 Br, Ge shares edges with 4 In, and corners with 4 Sn and 2 Ge (Ge–Br–Ge 180°).", "The crystal's strongest bonds, judged by their lengths, formed layers before its relaxation, and now form a three-dimensional network. A bond that joins them, Sn–Br, has shortened from 3.19 to 2.93 Å.", "The formation energy is relative to fcc In, grey Sn, diamond Ge and solid Br₂.", "No moments survive from a start with parallel spins.", "The band gap is direct, at Z.", "At its size, the gap in r²SCAN+rVV10 is typically 20 to 40% too narrow, by our tests, and can be under half the real one."], "on_the_method": {"known_error": "On compounds with a large volume per atom in our tests, it missed measured formation enthalpies by 0.06 eV per atom and volumes by 1.7% on average. Its competing phases and elements may have used any of our builds. Put on one zero, their energies agreed within 0.13 meV per atom in nine of ten, but about one magnetic run in fifty ended in another state."}}, "run_times": {"relaxation_and_ground_state": ["The learned potential PET-MAD, first guess at the structure, which DFT may not use (10 atoms): 10 s on 4 vCPUs (Intel Xeon).", "r²SCAN+rVV10 single point, 2 runs (10 atoms): 11 s (48 k-points) and 13 s (24 k-points, spin-polarised) on 4 vCPUs (Intel Xeon).", "r²SCAN+rVV10 relaxation (10 atoms, 24 k-points, 9 steps): 37 s on 4 vCPUs (Intel Xeon).", "r²SCAN+rVV10 relaxation (10 atoms, 175 k-points, 7 steps): 30 s on 16 vCPUs (Intel Xeon).", "r²SCAN+rVV10 single point with band energies (10 atoms, 72 k-points, bands at 61 k-points): 11 s on 16 vCPUs (Intel Xeon).", "r²SCAN+rVV10 single point with band energies (10 atoms, 72 k-points, bands at 10 k-points): 21 s on 4 vCPUs (Intel Xeon).", "r²SCAN+rVV10+SOC single point with band energies, 2 runs (10 atoms, 48 k-points): 23 s (bands at 10 k-points) and 26 s (with a search for the band edges over many further k-points) on 16 vCPUs (Intel Xeon).", "Together these used 30 vCPU-minutes."]}}